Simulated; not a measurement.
{"formula": "Y3AgC", "space_group": "Pnma", "property": "relaxed structure and formation energy", "method": {"name": "r²SCAN", "program": "dft", "known_error": "On alloys and other crystals with few anions or none in our tests, it missed measured formation enthalpies by 0.05 eV per atom and volumes by 1.5% on average. Its competing phases and elements may have used any of our builds. Put on one zero, their energies agreed within 0.13 meV per atom in nine of ten, but about one magnetic run in fifty ended in another state."}, "notes": ["The hull is built from a list of measured and predicted phases of these elements, in the same method. Most of those were relaxed by a learned potential and then loosely by DFT, which in a few left the potential's cell as it was.", "In our tests the cohesive energies of 22 transition metals missed by 0.4 eV per atom on average, and a compound carries its elements' errors in proportion.", "The states at the Fermi level are averaged over about 0.1 eV.", "A label such as Y1 counts that element's sites, in the structure's order.", "The formation energy is relative to hcp Y (ferromagnetic in r²SCAN, unlike the real metal; the moments lower that metal by about 40 meV per Y atom), fcc Ag and graphite.", "Our list of phases has no other structure of this formula, so none was compared.", "r²SCAN can give a metal moments that are too large, or that the real one lacks, and can choose the wrong order."], "caution": "Some of these results are doubtful; see the notes after them.", "values": {"formation_energy_eV_per_atom": -0.352, "energy_above_hull_meV_per_atom": 29, "cohesive_energy_eV_per_atom": 4.92, "band_gap_eV": 0.0, "states_at_fermi_level_per_eV_per_atom": 0.6, "unenhanced_sommerfeld_coefficient_mJ_per_K2_per_mol_of_atoms": 1.42, "density_g_per_cm3": 5.5, "volume_Å3_per_atom": 23.36, "magnetic_order": "ferromagnetic", "kind_of_order_is_decided_in_this_method": false, "net_moment_μB_per_formula_unit": 1.01, "dimensions_of_bonding": 3, "is_polar": false, "nearest_neighbours_Å": {"Y–C": 2.41, "Y–Ag": 3.03}, "neighbours": {"Y1": "3 C (1 at 2.50 and 2 at 2.52 Å), 1 Ag at 3.11 Å and 9 Y at 3.39 to 3.68 Å", "Y2": "2 C at 2.49 Å (95° apart), 3 Ag (2 at 3.03 and 1 at 3.84 Å) and 7 Y at 3.39 to 3.68 Å", "Y3": "1 C at 2.41 Å, 4 Ag (2 at 3.16 and 2 at 3.20 Å) and 6 Y (2 at 3.54, 2 at 3.56 and 2 at 3.68 Å)", "Ag": "9 Y (7 at 3.03 to 3.20 and 2 at 3.84 to 3.90 Å) and 2 Ag at 3.68 Å", "C": "6 Y at 2.41 to 2.52 Å [CY₆ octahedron, angles 85 to 95°]"}, "lowest_mixture_of_other_formulas": [{"formula": "Y2C", "space_group": "R-3m", "share_of_atoms": 0.6, "formation_energy_eV_per_atom": -0.418, "structure_is_from": "the Materials Project"}, {"formula": "YAg", "space_group": "Pm-3m", "share_of_atoms": 0.4, "formation_energy_eV_per_atom": -0.323, "structure_is_from": "the Materials Project"}], "energy_above_that_mixture_meV_per_atom": 29}, "structure": {"cell": {"a": 9.033, "b": 3.681, "c": 14.052}, "sites": [["Y", "4c", 0.0031, 0.25, 0.1015], ["Y", "4c", 0.1849, 0.25, 0.5261], ["Y", "4c", 0.3014, 0.25, 0.8095], ["Ag", "4c", 0.4148, 0.25, 0.1848], ["C", "4c", 0.1643, 0.25, 0.9564]], "relaxed_in": "r²SCAN", "before_relaxation": {"source": "a calculated one from the Alexandria database", "space_group": "Pnma", "cell": {"a": 8.861, "b": 3.64, "c": 14.502}, "sites": [["Y", "4c", 0.009, 0.25, 0.1004], ["Y", "4c", 0.1803, 0.25, 0.5206], ["Y", "4c", 0.3009, 0.25, 0.8103], ["Ag", "4c", 0.4095, 0.25, 0.1837], ["C", "4c", 0.1615, 0.25, 0.9536]]}}, "notes_on_the_results": {"notes": ["DFT reaches this structure both by itself and after a learned potential has taken the relaxation's first steps. No distortion of lower symmetry was looked for, except any that an order of spins or orbitals brings, so the crystal may be unstable against one.", "A rougher run with slight opposed spins ended close enough in energy to parallel spins that those may not be the lowest, so the kind of order isn't decided.", "Through its 3 C, Y1 shares edges with 3 Y, and corners with 9 Y (Y–C–Y 90 to 175°). Through its 2 C, Y2 shares an edge with 1 Y, and corners with 8 Y (Y–C–Y 90 to 175°). Through its 1 C, Y3 shares corners with 5 Y (Y–C–Y 92 to 175°). That count leaves out Ag."]}, "run_times": {"relaxation_and_ground_state": ["The learned potential PET-MAD, first guess at the structure, which DFT may not use (20 atoms): 13 s on 4 vCPUs (Intel Xeon).", "r²SCAN single point, 3 runs (20 atoms): from 23 s (96 k-points, light settings) to 38 s (20 k-points, spin-polarised) on 4 vCPUs (AMD EPYC), summing to 94 s.", "r²SCAN single point, 9 runs: from 16 s (20 atoms, 96 k-points, spin-polarised, light settings) to 2.3 min (40 atoms, 48 k-points, spin-polarised, light settings) on 16 vCPUs (AMD EPYC), summing to 8.4 min.", "r²SCAN relaxation, 3 runs (20 atoms): from 28 s (84 k-points, 7 steps) to 55 s (84 k-points, spin-polarised, 6 steps) on 16 vCPUs (AMD EPYC), summing to 1.9 min.", "r²SCAN single point with band energies (20 atoms, 198 k-points, bands at 120 k-points, spin-polarised): 86 s on 16 vCPUs (AMD EPYC).", "Together these used 3.3 vCPU-hours."]}}